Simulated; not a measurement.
{"formula": "BaSm2ZnO5", "space_group": "Pnma", "property": "refractive index and optical absorption", "method": {"name": "r²SCAN by independent particles, moved to HSE06's gap, without excitons, local fields, phonons or spin–orbit coupling", "program": "our DFT code", "known_error": "We have no test with 4f electrons held in the core, and in our tests on 54 other crystals with direct gaps over 1.2 eV, it missed the refractive index measured below the gap by 3% on average."}, "notes": ["The 4f electrons of Sm are held in the core, so every transition from or to them is missing, and the real crystal can absorb light below these onsets.", "The remaining notes are on the crystal's structure and ground state.", "Sm is calculated as trivalent, with its 4f electrons held in the core, so their moment and levels are left out. Its PAW file is pslibrary's, regenerated with an added f projector that was set by agreement with VASP.", "Sm's empty 4f level may really lie below the conduction band, and narrow the gap.", "The gap in r²SCAN is usually too narrow, unless a real 4f level lies inside it."], "structure": {"cell": {"a": 12.556, "b": 5.808, "c": 7.204}, "sites": [["Ba", "4c", 0.0988, 0.25, 0.0764], ["Sm", "4c", 0.2074, 0.25, 0.6186], ["Sm", "4c", 0.4251, 0.25, 0.8989], ["Zn", "4c", 0.3498, 0.25, 0.3089], ["O", "4c", 0.4011, 0.25, 0.5676], ["O", "8d", 0.0654, 0.5065, 0.6691], ["O", "8d", 0.2247, 0.0048, 0.3532]], "relaxed_in": "r²SCAN", "starting_structure": "a measured one from the Crystallography Open Database"}, "values": {"refractive_index_at_long_wavelengths": 2.01, "electronic_permittivity": 4.02, "refractive_index_at_589_nm": 2.04, "refractive_index_at_589_nm_by_polarisation": {"along a": 2.06, "along b": 2.04, "along c": 2.03}, "birefringence_at_long_wavelengths": 0.023, "birefringence_at_589_nm": 0.025, "abbe_number": 39, "onset_of_direct_absorption_at_1_per_μm_eV": 5.17, "onset_above_band_gap_eV": 0.62, "onset_of_direct_absorption_at_10_per_μm_eV": 5.77, "direct_absorption_at_589_nm_per_μm": 0, "efficiency_of_an_ideal_solar_cell_0.5_μm_thick_by_direct_absorption_percent": 0.0}, "ground_state": {"method": "r²SCAN", "program": "our DFT code", "energy_above_hull_meV_per_atom": 0, "magnetic_order_without_4f_moments": "none"}, "notes_on_the_results": {"notes": ["Every transition is moved up by 1.01 eV, which makes the least direct gap 4.55 eV, as in HSE06. That is also its band gap.", "The transition across r²SCAN's least direct gap, at Γ, is forbidden or nearly so: its Kane energy 2|p|²/m is under 0.01 eV. The first transition at that point whose mean Kane energy is 1 eV or more lies 0.66 eV higher.", "Direct absorption that is under 1 per μm, but can still matter in a thick piece, begins at the least direct gap of 4.55 eV.", "Some polarisation reaches 1 per μm at 4.94 eV, and at 5.35 eV all of them do, a spread of 0.42 eV. By axis, it is first reached at 5.18 eV along a, 4.94 eV along b and 5.35 eV along c.", "Up to 12 eV, the mean ε₂, smoothed by 0.1 eV, has a peak of 5.6 at 10.7 eV.", "The onsets share the error of HSE06's gap. In our tests on crystals other than halides to which it gave 4 to 6 eV, HSE06 missed 14 measured band gaps by 0.4 eV on average, nearly always too narrow, and 28 edges of absorption by as much, either way."]}, "run_times": {"this_property": ["Our DFT code, HSE06 single point with band energies (36 atoms, 18 k-points, bands at 6 k-points): 8.8 min on 16 vCPUs (AMD EPYC).", "Our DFT code, r²SCAN single point with independent-particle optics (36 atoms, 36 k-points, 18-point k-mesh for the optics, 319 bands, k·p interpolation between the k-points): 4.2 min on 4 vCPUs (AMD EPYC).", "Our DFT code, r²SCAN single point with independent-particle optics (36 atoms, 36 k-points, 1 k-point for the optics, 123 empty bands): 74 s on 4 vCPUs (AMD EPYC).", "Together these used 2.7 vCPU-hours."]}}